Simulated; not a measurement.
{"formula": "NpO2(SeO3)", "space_group": "P2_1/m", "property": "lattice thermal conductivity", "of": {"temperature_K": 300}, "method": {"name": "harmonic phonons by finite displacements in r²SCAN+rVV10", "program": "The DFT code for the forces and phonopy 4.13 for the interpolation, with our own scripts for the force constants and sums"}, "notes": ["Wavevectors q are in the reciprocal axes of the conventional cell.", "The vibrations are calculated without spin–orbit coupling, which can shift them with such heavy atoms.", "We haven't tested the vibrations of any compound of Np, Pu, Am or Cm against measurement.", "The remaining notes are on the crystal's structure and ground state.", "A partly filled 5f shell has several states in r²SCAN, and a calculation can end in one that is up to 0.1 eV per atom above the lowest, with another gap and another ranking of the magnetic orders.", "The ground state's moments on neptunium are the spins alone, without the orbital moments that spin–orbit coupling brings. The real moments on neptunium, and their order, may be quite different, or they may vanish.", "r²SCAN puts the filled 5f levels of neptunium too high and the empty ones too low, so the real gap may be much wider than r²SCAN's, as it was by 1.5 to 2 eV in our tests of three dioxides.", "With spin–orbit coupling a gap in r²SCAN+rVV10 is usually too narrow, so it needn't be nearer the real one than the gap without.", "r²SCAN+rVV10 can choose the wrong magnetic order, or give one to a crystal that really has none."], "caution": "Some of these results are doubtful; see the notes after them.", "structure": {"cell": {"a": 4.201, "b": 9.259, "c": 5.26, "beta": 91.66}, "sites": [["Np", "2a", 0, 0, 0], ["Se", "2e", 0.4097, 0.25, 0.6718], ["O", "2e", 0.029, 0.25, 0.7792], ["O", "4f", -0.005, 0.596, 0.7136], ["O", "4f", 0.4902, 0.6036, 0.1428]], "relaxed_in": "r²SCAN+rVV10", "starting_structure": "a measured one from the Crystallography Open Database"}, "values": {"conductivity_W_per_m_K": null}, "ground_state": {"method": "r²SCAN+rVV10", "program": "dft", "energy_above_hull_meV_per_atom": 0, "magnetic_order": "antiferromagnetic", "kind_of_order_is_decided_in_this_method": false}, "notes_on_the_results": {"notes": ["No conductivity was calculated, since the Boltzmann equation needs every phonon to be real.", "Harmonic force constants are symmetric, but those from this crystal's frozen waves depart from that by up to 12 eV/Å², where under 0.01 is usual. So the waves' forces are unsound, perhaps because the electrons didn't keep one state as the atoms moved, and they don't show whether the crystal would distort. None of the spectrum's numbers counts as a value.", "There are imaginary modes at 8 of the 8 wavevectors that were calculated. The lowest calculated mode is 580i cm⁻¹ at q = (0, 1/2, 1/2). It has 97% of its kinetic energy on O. O moves furthest.", "In a magnet with a gap, an imaginary mode of over half the spectrum's highest frequency may mean that the electrons' calculated state is itself unstable, or nearly so, to another order of charges or orbitals. Its size may then be far off, and it needn't show that the real crystal distorts.", "The remaining notes are on the crystal's structure and ground state.", "The magnetic order is undecided, since the lowest states are too close to rank with confidence.", "The gap depends on the order: in r²SCAN+rVV10 and on the same k-points, another state, with a net moment of 1.0 μB per formula unit, has a gap that is 0.10 eV narrower."], "on_the_method": {"known_error": "This calculation's forces are unsound, so the errors that the method had in our tests don't apply to it."}}, "run_times": {"this_property": ["r²SCAN+rVV10 single point, 108 runs (spin-polarised): from 4.2 min (28 atoms, 160 k-points) to 77 min (56 atoms, 80 k-points) on 16 vCPUs, summing to 52 h.", "r²SCAN+rVV10 single point, 2 runs (56 atoms, 80 k-points, spin-polarised): 59 to 63 min each on 32 vCPUs (Intel Xeon).", "PBEsol+U single point, 2 runs (28 atoms, 24 k-points, spin-polarised): 23 to 51 s each on 4 vCPUs (AMD EPYC).", "PBEsol+U search for the lowest filling of the orbitals (28 atoms, 8 k-points, spin-polarised, light settings): 2.6 min on 4 vCPUs (AMD EPYC).", "PBEsol+U relaxation, 3 runs (28 atoms, spin-polarised): from 66 s (20 k-points, 2 steps) to 4.5 min (24 k-points, 24 steps) on 16 vCPUs (AMD EPYC), summing to 8.4 min.", "PBEsol+U single point with band energies, 2 runs (28 atoms, 90 k-points, spin-polarised): 41 s (bands at 20 k-points) and 77 s (bands at 79 k-points) on 16 vCPUs (AMD EPYC).", "PBEsol+U DFPT permittivity and Born charges with their ground state (28 atoms, 40 k-points, 48-point k-mesh for the field's response in a reduced basis, spin-polarised): 8.3 min on 16 vCPUs (AMD EPYC).", "phonopy, phonon spectrum and thermal properties from given force constants (14 atoms): 4 s on 4 vCPUs (AMD EPYC).", "phonopy, phonon density of states from given force constants (14 atoms): 3 s on 4 vCPUs (AMD EPYC).", "Together these used 906 vCPU-hours."]}}